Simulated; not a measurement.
{"formula": "Ti3AsSe3", "space_group": "P6_3/m", "property": "relaxed structure and formation energy", "method": {"name": "r²SCAN", "program": "dft", "known_error": "On compounds other than oxides and halides in our tests, it missed measured formation enthalpies by 0.06 eV per atom and volumes by 1.6% on average. Its competing phases and elements may have used any of our builds. Put on one zero, their energies agreed within 0.13 meV per atom in nine of ten, but about one magnetic run in fifty ended in another state."}, "notes": ["A learned potential took the relaxation's first steps, and DFT finished it. No distortion of lower symmetry was looked for, except any that an order of spins or orbitals brings, so the crystal may be unstable against one.", "The hull is built from a list of measured and predicted phases of these elements, in the same method. Most of those were relaxed by a learned potential and then loosely by DFT, which in a few left the potential's cell as it was.", "In our tests the cohesive energies of 22 transition metals missed by 0.4 eV per atom on average, and a compound carries its elements' errors in proportion.", "The states at the Fermi level are averaged over about 0.1 eV.", "Our list of phases has no other structure of this formula, so none was compared."], "caution": "Some of these results are doubtful; see the notes after them.", "values": {"formation_energy_eV_per_atom": -1.278, "energy_above_hull_meV_per_atom": 0, "cohesive_energy_eV_per_atom": 4.78, "band_gap_eV": 0.0, "states_at_fermi_level_per_eV_per_atom": 0.41, "unenhanced_sommerfeld_coefficient_mJ_per_K2_per_mol_of_atoms": 0.96, "density_g_per_cm3": 4.91, "volume_Å3_per_atom": 22.0, "magnetic_order": "ferromagnetic", "kind_of_order_is_decided_in_this_method": false, "net_moment_μB_per_formula_unit": 0.89, "dimensions_of_bonding": 3, "is_polar": false, "nearest_neighbours_Å": {"Ti–Se": 2.57, "Ti–As": 2.59}, "neighbours": {"Ti": "4 Se (3 at 2.57 and 1 at 2.65 Å), 2 As at 2.59 Å and 4 Ti (2 at 3.24 and 2 at 3.32 Å) [TiSe₄As₂ octahedron, angles 83 to 99°]", "As": "6 Ti at 2.59 Å", "Se": "4 Ti (3 at 2.57 and 1 at 2.65 Å)"}, "lowest_mixture_of_other_formulas": [{"formula": "Ti2Se3", "space_group": "P2_1/m", "share_of_atoms": 0.714, "formation_energy_eV_per_atom": -1.359, "structure_is_from": "OQMD"}, {"formula": "TiAs", "space_group": "P6_3/mmc", "share_of_atoms": 0.286, "formation_energy_eV_per_atom": -1.06, "structure_is_from": "the Materials Project"}], "energy_above_that_mixture_meV_per_atom": -4}, "structure": {"cell": {"a": 9.952, "c": 3.592}, "sites": [["Ti", "6h", 0.491, 0.1354, 0.25], ["As", "2c", "1/3", "2/3", 0.25], ["Se", "6h", 0.3544, 0.3062, 0.25]], "relaxed_in": "r²SCAN", "before_relaxation": {"source": "a guess, made by putting other elements into another crystal's structure, and relaxing or resizing it with learned potentials", "space_group": "P6_3/m", "cell": {"a": 9.905, "c": 3.561}, "sites": [["Ti", "6h", 0.4902, 0.1334, 0.25], ["As", "2c", "1/3", "2/3", 0.25], ["Se", "6h", 0.3526, 0.3037, 0.25]]}}, "notes_on_the_results": {"notes": ["Through its 2 As and 4 Se, Ti shares faces with 2 Ti, edges with 4 Ti, and corners with 8 Ti (Ti–Se/As–Ti 130 to 138°).", "The formation energy is relative to ω-Ti (lower in r²SCAN than its usual form), black As (not its usual form) and trigonal Se.", "The relaxed crystal is itself among the listed phases, one built by analogy with a form of Nb₃AsTe₃.", "The magnetic order is undecided, since the lowest states are too close to rank with confidence. DFT often gives a metal weak moments that the real one lacks, so this one's may not be real.", "In its magnetic order, a distortion strains the crystal by up to 0.6% and shifts atoms by up to 0.03 Å, which is averaged out in the structure that is given. Before that averaging, 2/3 of Ti has 4 Se (3 at 2.56 and 1 at 2.66 Å) and 1/3 has 4 Se (3 at 2.57 and 1 at 2.63 Å)."]}, "run_times": {"relaxation_and_ground_state": ["The learned potential PET-MAD, first guess at the structure, which DFT may not use (14 atoms): 9 s on 4 vCPUs (Intel Xeon).", "r²SCAN single point, 2 runs (14 atoms): 16 s (160 k-points, light settings) and 44 s (63 k-points, spin-polarised) on 4 vCPUs (Intel Xeon).", "r²SCAN single point, 13 runs (spin-polarised): from 11 s (14 atoms, 160 k-points, light settings) to 2.6 min (14 atoms, 648 k-points) on 16 vCPUs, summing to 12 min.", "r²SCAN relaxation, 4 runs (spin-polarised): from 15 s (14 atoms, 176 k-points, 6 steps) to 75 s (28 atoms, 72 k-points, 5 steps) on 16 vCPUs, summing to 3.0 min.", "r²SCAN single point (14 atoms, 160 k-points, spin-polarised, light settings): 49 s on 16 vCPUs (AMD EPYC).", "r²SCAN single point with band energies (14 atoms, 648 k-points, bands at 212 k-points, spin-polarised): 52 s on 16 vCPUs (AMD EPYC).", "Together these used 4.4 vCPU-hours."]}}